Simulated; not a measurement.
{"formula": "Sc8IrGa2", "space_group": "C2/m", "property": "Bader charges", "method": {"name": "r²SCAN, with Bader's analysis of the density", "program": "our DFT code", "known_error": "In our tests on over 100 crystals, our DFT code's and VASP's mean charges of an element differed by 0.01 e in the median, and by about 0.3 e at most, in perchlorates, where our DFT code's match a calculation with all the electrons."}, "notes": ["Sites are numbered by element in the order of the structure's list, and are given only where an element's atoms differ by 0.05 e or more.", "A Bader charge is not an oxidation state: in a salt it's usually smaller, and in an alloy it also counts how the atoms share the space.", "Our own script averages the atoms' charges, and gives any maximum of the density on a bond between two like atoms of a non-metal or metalloid to those atoms.", "Electrons between the atoms, as in an electride, count as an atom's unless the density has a maximum there.", "The values leave out spin–orbit coupling.", "The remaining notes are on the crystal's structure and ground state.", "r²SCAN can give a metal moments that are too large, or that the real one lacks, and can choose the wrong order."], "structure": {"cell": {"a": 16.059, "b": 4.698, "c": 6.762, "beta": 114.57}, "sites": [["Sc", "4i", 0.0944, 0, 0.4336], ["Sc", "4i", 0.1631, 0, 0.9488], ["Sc", "4i", 0.3045, 0, 0.7127], ["Sc", "4i", 0.4797, 0, 0.2053], ["Ir", "2a", 0, 0, 0], ["Ga", "4i", 0.327, 0, 0.3257]], "relaxed_in": "r²SCAN", "starting_structure": "a calculated one from the Alexandria database"}, "values": {"mean_charges_e": {"Sc": 1.19, "Ir": -3.98, "Ga": -2.78}, "charges_of_unlike_sites_e": {"Sc1": 1.11, "Sc2": 1.27, "Sc3": 1.12, "Sc4": 1.27}, "mean_basin_volumes_Å3": {"Sc": 14.5, "Ir": 42.5, "Ga": 36.6}}, "ground_state": {"method": "r²SCAN", "program": "our DFT code", "energy_above_hull_meV_per_atom": 64, "magnetic_order": "antiferromagnetic"}, "run_times": {"this_property": ["Our DFT code, r²SCAN single point with Bader charges (22 atoms, 192 k-points, spin-polarised): 1.9 min on 16 vCPUs (AMD EPYC)."]}}